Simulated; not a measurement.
{"formula": "YMg4Pd5", "space_group": "P4/mmm", "property": "relaxed structure and formation energy", "method": {"name": "r²SCAN", "program": "dft", "known_error": "On alloys and other crystals with few anions or none in our tests, it missed measured formation enthalpies by 0.05 eV per atom and volumes by 1.5% on average. Its competing phases and elements may have used any of our builds. Put on one zero, their energies agreed within 0.13 meV per atom in nine of ten, but about one magnetic run in fifty ended in another state."}, "notes": ["A learned potential took the relaxation's first steps, and DFT finished it. No distortion of lower symmetry was looked for, except any that an order of spins or orbitals brings, so the crystal may be unstable against one.", "The hull is built from a list of measured and predicted phases of these elements, in the same method. Most of those were relaxed by a learned potential and then loosely by DFT, which in a few left the potential's cell as it was.", "In our tests the cohesive energies of 22 transition metals missed by 0.4 eV per atom on average, and a compound carries its elements' errors in proportion.", "The states at the Fermi level are averaged over about 0.1 eV.", "A label such as Mg1 counts that element's sites, in the structure's order.", "The formation energy is relative to hcp Y (ferromagnetic in r²SCAN, unlike the real metal; the moments lower that metal by about 40 meV per Y atom), hcp Mg and fcc Pd (ferromagnetic in r²SCAN, unlike the real metal; the moments lower that metal by about 10 meV per Pd atom).", "Our list of phases has no other structure of this formula, so none was compared."], "structure": {"cell": {"a": 3.225, "c": 16.216}, "sites": [["Y", "1a", 0, 0, 0], ["Mg", "2g", 0, 0, 0.2144], ["Mg", "2g", 0, 0, 0.4049], ["Pd", "1d", 0.5, 0.5, 0.5], ["Pd", "2h", 0.5, 0.5, 0.119], ["Pd", "2h", 0.5, 0.5, 0.3101]], "relaxed_in": "r²SCAN", "before_relaxation": {"source": "a calculated one from the Alexandria database", "space_group": "P4/mmm", "cell": {"a": 3.283, "c": 16.056}, "sites": [["Y", "1a", 0, 0, 0], ["Mg", "2g", 0, 0, 0.2126], ["Mg", "2g", 0, 0, 0.4043], ["Pd", "1d", 0.5, 0.5, 0.5], ["Pd", "2h", 0.5, 0.5, 0.1167], ["Pd", "2h", 0.5, 0.5, 0.3081]]}}, "values": {"formation_energy_eV_per_atom": -0.727, "energy_above_hull_meV_per_atom": 31, "cohesive_energy_eV_per_atom": 3.87, "band_gap_eV": 0.0, "states_at_fermi_level_per_eV_per_atom": 0.41, "unenhanced_sommerfeld_coefficient_mJ_per_K2_per_mol_of_atoms": 0.97, "density_g_per_cm3": 7.07, "volume_Å3_per_atom": 16.87, "magnetic_order": "none", "dimensions_of_bonding": 3, "is_polar": false, "nearest_neighbours_Å": {"Mg–Pd": 2.75, "Y–Pd": 2.99}, "neighbours": {"Y": "8 Pd at 2.99 Å and 4 Y at 3.23 Å", "Mg1": "8 Pd at 2.76 Å and 5 Mg (1 at 3.09 and 4 at 3.23 Å)", "Mg2": "8 Pd at 2.75 Å and 6 Mg (2 at 3.09 and 4 at 3.23 Å)", "Pd1": "8 Mg at 2.75 Å and 6 Pd (2 at 3.08 and 4 at 3.23 Å)", "Pd2": "4 Mg at 2.76 Å, 4 Y at 2.99 Å and 5 Pd (1 at 3.10 and 4 at 3.23 Å)", "Pd3": "8 Mg (4 at 2.75 and 4 at 2.76 Å) and 6 Pd (1 at 3.08, 1 at 3.10 and 4 at 3.23 Å)"}, "shortest_distances_of_other_pairs_Å": {"Y–Mg": 3.48}, "lowest_mixture_of_other_formulas": [{"formula": "MgPd", "space_group": "Pm-3m", "share_of_atoms": 0.8, "formation_energy_eV_per_atom": -0.717, "structure_is_from": "the Materials Project"}, {"formula": "YPd", "space_group": "Cmcm", "share_of_atoms": 0.2, "formation_energy_eV_per_atom": -0.921, "structure_is_from": "the Materials Project"}], "energy_above_that_mixture_meV_per_atom": 31}, "notes_on_the_results": {"notes": ["The relaxed crystal is itself among the listed phases, one from Alexandria.", "No lower state came from starting with parallel spins."]}, "run_times": {"relaxation_and_ground_state": ["The learned potential PET-MAD, first guess at the structure, which DFT may not use (10 atoms): 11 s on 4 vCPUs (AMD EPYC).", "r²SCAN single point, 5 runs (10 atoms): from 12 s (50 k-points, spin-polarised) to 24 s (256 k-points, spin-polarised, light settings) on 4 vCPUs (AMD EPYC), summing to 88 s.", "r²SCAN relaxation, 2 runs (10 atoms): 13 s (484 k-points, 5 steps) and 14 s (256 k-points, 7 steps) on 16 vCPUs (AMD EPYC).", "r²SCAN single point with band energies (10 atoms, 288 k-points, bands at 145 k-points): 10 s on 16 vCPUs (AMD EPYC).", "Together these used 16 vCPU-minutes."]}}